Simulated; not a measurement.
{"formula": "CaSn3Se4", "space_group": "Cmmm", "property": "plasma frequency and Fermi velocity", "method": {"name": "r²SCAN+rVV10", "program": "The DFT code and BoltzTraP2 26.3.1", "known_error": "In our tests on 28 metals, its plasma frequencies missed the measured ones by 13% in the median and were mostly too high, most of all in the magnets Fe and FeSn, at 1.7 and 2.6 times the measured."}, "notes": ["The remaining notes are on the crystal's structure and ground state.", "The ground state's two gaps alone don't show whether spin–orbit coupling has inverted the bands."], "caution": "Some of these results are doubtful; see the notes after them.", "structure": {"cell": {"a": 8.484, "b": 11.98, "c": 4.227}, "sites": [["Ca", "2a", 0, 0, 0], ["Sn", "2b", 0.5, 0, 0], ["Sn", "4f", 0.25, 0.25, 0.5], ["Se", "4h", 0.2448, 0, 0.5], ["Se", "4i", 0, 0.2474, 0]], "relaxed_in": "r²SCAN+rVV10", "starting_structure": "a calculated one from the Alexandria database"}, "values": {"plasma_frequency_eV": null, "rms_fermi_velocity_1e5_m_per_s": null, "resistivity_times_mean_free_path_1e-16_ohm_m2": null}, "ground_state": {"method": "r²SCAN+rVV10", "program": "dft", "energy_above_hull_meV_per_atom": 58, "magnetic_order": "none"}, "notes_on_the_results": {"notes": ["The sums over the Fermi surface are at 300 K, without spin–orbit coupling. The plasma frequency is Drude's, unscreened. All electrons are taken to have one mean free path λ, which isn't calculated. Correlations that make electrons heavier are left out. The figures below failed a check, so they are only a guide, and aren't given as values.", "The plasma frequency is 0.33 eV along c, 0.31 along a and 0.23 along b, with a root mean square of 0.29. The root-mean-square velocity is 5.05 × 10⁵ m/s. On their own k-mesh, these sums have 0.003 states per eV and atom at the Fermi level.", "The resistivity times λ is 2500 × 10⁻¹⁶ Ω m² along c, 2600 along a and 4900 along b, with a harmonic mean of 3100. A product of over 999 isn't given as a value, since it is only rough, and the k-mesh's noise can make it far too low.", "With under 0.02 states per eV and atom at the Fermi level the sums are unsure, since the k-meshes may miss or misjudge such small pockets of carriers.", "These figures aren't settled: between the two densest k-meshes that were used, the lowest, the middle and the highest plasma frequency differ by 0.04, 0.06 and 0.05 eV, and their root mean square by 17%.", "These figures fail our check of the slopes at some points, where the interpolated ones are about 6% too shallow.", "The remaining notes are on the crystal's structure and ground state.", "The ground state's bands, in r²SCAN+rVV10, touch or overlap only slightly, and that functional can close a real gap."]}, "run_times": {"this_property": ["r²SCAN+rVV10 single point with band energies (8 atoms, 120 k-points, bands at 64 k-points): 26 s on 4 vCPUs (AMD EPYC).", "r²SCAN+rVV10 single point with band energies, 14 runs (8 atoms, 120 k-points): from 10 s (bands at 320 k-points) to 64 s (bands at 2,137 k-points) on 16 vCPUs (AMD EPYC), summing to 6.6 min.", "BoltzTraP2, band interpolation and Boltzmann transport, 5 runs (8 atoms, 3 bands): from 2 s (64 irreducible k-points) to 44 s (3,048 irreducible k-points) on 4 vCPUs (Intel Xeon), summing to 59 s.", "BoltzTraP2, band interpolation and Boltzmann transport (8 atoms, 3 bands, 8,547 irreducible k-points): 4.9 min on 32 vCPUs (AMD EPYC).", "Together these used 4.5 vCPU-hours."]}}